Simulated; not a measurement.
{"step": "Al(N(CH3)2)2(acac)* → Al(N(CH3)2)(acac)* + N(CH3)2*", "abbreviations": {"acac": "acetylacetonate, C5H7O2"}, "face": "η₂-CuAl(001)", "about": "Part of a network of reactions for the thermal atomic layer deposition of CuAl on itself. The slab was cut from the crystal at rev-vdW-DF2's lattice (a = 12.064, b = 4.085, c = 6.914 Å), and is 11.3 Å thick, with its lowest 70% of atoms held and Al and Cu outermost. That cell is monoclinic, with β = 124.9°. In rev-vdW-DF2 it had the lowest surface energy of 43 endings of 6 low-index faces that aren't polar, each in its smallest cell, at chemical potentials midway between those of the film's equilibria with its two neighbouring solids. In rev-vdW-DF2's tests of this slab with Cl, CO and an adatom, a finer k-mesh than the energies' moved an energy of adsorption by up to 0.02 eV (1.6%), a wider cell (where the site was the same) by 0.01 eV (1.1%), and more held layers by 0.05 eV (3.6%), where the percentages are of those energies' mean size. The film is taken to be this form of the crystal, though it may grow in another, or be amorphous.", "method": "Plane-wave PAW DFT in our DFT code. rev-vdW-DF2 made the structures and vibrations, from starts that learned potentials proposed, and r²SCAN+rVV10, optB88-vdW and RPBE are single points on those structures. optB88-vdW is close kin to rev-vdW-DF2, so their agreement shows little, and RPBE has no dispersion, so it binds large fragments too weakly. A star marks what is adsorbed. Each fragment is alone in its cell on a clean face, where a film that grows is crowded and rough. Energies are electronic, with no zero-point energy unless they say so. The slab is Al72Cu66, with its lowest 96 atoms held, in a cell of 1.48 nm² by 32.5 Å, with a dipole correction. Its k-mesh is 2×2 shifted for structures and 3×3 shifted for energies, which are extrapolated from a Gaussian smearing of 0.2 eV. Each energy had a search for lower electronic states. rev-vdW-DF2's also tested for a magnet, and the other methods have spin only where it found one. Wavenumbers are with the slab held still, so by the reduced mass the stretch of a bond to one of its atoms is too low, by up to about half where that atom is much the lighter. Reactants and products are each at their lowest found, and apart, from runs that aren't among those timed here. Free molecules and solids were relaxed in rev-vdW-DF2 too, in cells and meshes of their own, and each method has one cutoff for them and the slab. Atoms count as bonded within 1.22 times the sum of their covalent radii plus 0.1 Å, and hollows of different stacking aren't told apart.", "search": "The learned potential PET-MAD began 18 scans and 40 guesses with the bonds half made, and refined the lowest, which it also tried at 24 other places. Another learned potential climbed from 32 copies of the lowest tops. DFT tried 3 of the lowest paths, and a lower one may exist. Moves between sites and conformers are taken to be faster than the step. One calculator jumped between all these structures, which is the likely cause of any warning on its trajectory's energy.", "known_errors": ["Against 15 barriers of small molecules on Ru, Rh, Ir and NiAl, derived from measurements (three are those of functionals that match molecular beams, one of them RPBE), the mean absolute error was 0.41 eV (46% of the mean size) in rev-vdW-DF2, 0.50 (55%) in r²SCAN+rVV10, 0.35 (39%) in optB88-vdW and 0.16 (18%) in RPBE. On average rev-vdW-DF2 put the 7 from the gas 0.56 eV (77%) too low, the 5 splittings on the surface 0.29 eV (31%) too low and the 3 recombinations 0.28 eV (22%) too high. In rev-vdW-DF2, 29 differences between them of over 0.2 eV (0.87 on average) were 58% off, and 86% had the right sign. So rev-vdW-DF2 missed our pass mark (0.2 eV and 25%, with differences under 50% off and 85% right in sign). RPBE met it. Trends between faces are barely tested. No measured case had a halogen, a precursor or a large ligand, or was on Mo or a silicide.", "In all 26 whole reactions that were checked against tabulated enthalpies (of metal halides, carbonyls and RuO₄), all four methods put the way from the gaseous precursor to the film too far uphill, by a mean 1.6 to 1.9 eV a molecule (47% to 57% of the mean size). Their spread doesn't show this error, and how it's shared among the steps is unknown.", "A random 162 steps were searched again on PET-MAD alone, about three times as hard and from another seed. In rev-vdW-DF2 its top was over 0.1 eV lower (about 14% of a typical barrier) in 24, and that much higher in 11. Only 10 of the lower ones were converged saddles that lead to the products, and those were at most 0.5 eV lower.", "As a test of the program alone, VASP made r²SCAN+rVV10 single points on the same structures for 1099 steps of smaller fragments without spin. Its barriers differed from our DFT code's by a mean 0.004 eV (0.6% of their mean size), and by at most 0.03."], "outcome": "The top is a saddle that was converged on DFT's forces, with a negative curvature along its mode. DFT relaxations from its two sides gave the structures before and after it. Those could stop at 0.05 eV/Å, so either may be a shelf and no true minimum.", "top_above_the_reactants_eV": {"rev-vdW-DF2": 0.5, "r²SCAN+rVV10": 0.62, "optB88-vdW": 0.48, "RPBE": 0.35, "range": "0.27 eV, 55% of their mean size (0.14 eV without RPBE)"}, "top_above_the_free_molecule_eV": {"rev-vdW-DF2": -2.67, "r²SCAN+rVV10": -2.77, "optB88-vdW": -2.95, "RPBE": -0.37, "range": "2.58 eV, 118% of their mean size (0.28 eV without RPBE)", "signs": "agree"}, "reaction_energy_eV": {"rev-vdW-DF2": -0.15, "r²SCAN+rVV10": -0.14, "optB88-vdW": -0.08, "RPBE": -0.13, "range": "0.07 eV, 56% of their mean size (0.07 eV without RPBE)", "signs": "agree"}, "rates": {"about": "By transition-state theory, at kT/h over the highest in free energy of the top and the two sides, with no tunnelling, diffusion or count of equivalent paths. Where two fragments meet, a constant is per site, and is to be multiplied by both coverages. The adsorbate's atoms vibrate harmonically on a rigid slab, with imaginary modes and those under 50 cm⁻¹ raised to that, which understates the entropy of what is loosely bound.", "°C": [200, 300, 400], "forward": {"rev-vdW-DF2_zero_point_change_to_the_top_eV": -0.06, "rev-vdW-DF2_prefactor_over_the_top_at_300_°C_per_s": "2.4e+13", "log10_rate_constant_per_s": {"rev-vdW-DF2": [8.6, 9.5, 10.1], "r²SCAN+rVV10": [7.3, 8.5, 9.2], "optB88-vdW": [8.8, 9.6, 10.2], "RPBE": [10.2, 10.8, 11.3], "range": [2.9, 2.3, 2.1], "range_without_RPBE": [1.5, 1.1, 1.0]}}, "backward": {"rev-vdW-DF2_zero_point_change_to_the_top_eV": -0.06, "rev-vdW-DF2_prefactor_over_the_top_at_300_°C_per_s": "7.3e+13", "log10_rate_constant_per_s": {"rev-vdW-DF2": [7.5, 8.7, 9.5], "r²SCAN+rVV10": [6.4, 7.7, 8.7], "optB88-vdW": [8.5, 9.5, 10.2], "RPBE": [9.3, 10.2, 10.8], "range": [2.9, 2.5, 2.1], "range_without_RPBE": [2.1, 1.8, 1.5]}}, "from_the_gas": {"about": "Of an ideal gas that is trapped at every collision, and then either leaves or takes this step, on 15 sites a nm².", "collisions_per_site_and_s_at_10_Pa": [5500.0, 5000.0, 4600.0], "log10_chance_per_collision": {"rev-vdW-DF2": [0.0, 0.0, 0.0], "r²SCAN+rVV10": [0.0, 0.0, 0.0], "optB88-vdW": [0.0, 0.0, 0.0], "RPBE": [-4.5, -5.1, -5.5], "range": [4.5, 5.1, 5.5], "range_without_RPBE": [0.0, 0.0, 0.0]}}}, "in_rev-vdW-DF2": {"apart": {"Al(N(CH3)2)2(acac)*": "Al to 2 Al; O to 1 Al (×2); C to 1 Al; N to 1 Al", "Al(N(CH3)2)(acac)*": "Al to 3 Al and 2 Cu; C to 1 Al; O to 1 Al (×2); N to 1 Al", "N(CH3)2*": "N to 2 Al"}, "along_the_path": {"before": {"eV_against_the_top_on_the_structures_mesh": -0.02, "parting_Al1–N20_Å": 2.26, "bonded": "Al to 3 Al and 1 Cu; O to 1 Al (×2); C to 1 Al; N to 1 Al"}, "top": {"eV_against_the_top_on_the_structures_mesh": 0.0, "parting_Al1–N20_Å": 2.63, "bonded": "Al to 2 Al and 1 Cu; O to 1 Al (×2); C to 1 Al; N to 1 Al"}, "after": {"eV_against_the_top_on_the_structures_mesh": -0.16, "parting_Al1–N20_Å": 3.63, "bonded": "Al to 2 Al and 1 Cu; O to 1 Al (×2); C to 1 Al; N to 1 Al"}}, "at_the_top": {"bonds_to_the_slab_Å": {"Al1–Cu(s)": [2.44], "Al1–Al(s)": [2.91, 3.04], "O7–Al(s)": [1.91], "C10–Al(s)": [2.12], "O15–Al(s)": [1.87], "N20–Al(s)": [1.9]}, "own_bonds_Å": {"C2–C6": 1.49, "Al1–O7": 1.87, "C6–O7": 1.41, "C6–C8": 1.34, "C8–C10": 1.49, "C10–C11": 1.52, "Al1–O15": 1.96, "C10–O15": 1.48, "C16–N20": 1.46, "N20–C21": 1.47, "Al1–N29": 1.8, "C25–N29": 1.45, "N29–C30": 1.44}, "bader_charge_e": -1.8, "bader_charges_e": {"Al1": 2.28, "C2": 0.04, "C6": 0.4, "O7": -1.45, "C8": -0.04, "C10": -0.1, "C11": 0.03, "O15": -1.39, "C16": 0.32, "N20": -1.37, "C21": 0.31, "C25": 0.36, "N29": -1.39, "C30": 0.37}, "work_function_eV": {"clean": 4.1, "with_it": 3.89}, "d_band_centre_of_the_bonded_atoms_when_clean_eV": -3.42, "largest_move_of_a_slab_atom_Å": 0.43, "wavenumbers_cm-1": "61i 52 64 76 77 83 98 117 124 153 165 173 185 197 210 231 233 238 240 244 258 259 265 273 297 316 338 354 365 383 408 470 494 504 548 574 633 691 737 815 872 904 921 978 998 1007 1019 1030 1045 1058 1068 1078 1113 1119 1121 1140 1169 1170 1203 1256 1279 1343 1361 1376 1393 1400 1408 1409 1411 1414 1417 1421 1422 1426 1429 1432 1449 1451 1468 1650 2818 2826 2829 2831 2841 2853 2899 2911 2918 2931 2954 2954 2957 2975 2975 2988 2999 3030 3061", "structure_Å": "Al1 0.00 0.00 2.13; C2 1.30 3.48 3.52; H3 1.04 4.29 2.81; H4 2.17 3.79 4.10; H5 0.43 3.37 4.20; C6 1.57 2.21 2.78; O7 0.49 1.80 1.97; C8 2.67 1.45 2.85; H9 3.48 1.82 3.49; C10 2.99 0.22 2.09; C11 3.96 -0.66 2.86; H12 3.50 -0.99 3.81; H13 4.90 -0.12 3.08; H14 4.23 -1.56 2.28; O15 1.82 -0.63 1.77; C16 -3.25 -0.37 2.60; H17 -4.35 -0.25 2.47; H18 -3.06 -0.55 3.67; H19 -2.94 -1.28 2.06; N20 -2.51 0.79 2.12; C21 -2.87 1.98 2.90; H22 -3.92 2.30 2.71; H23 -2.78 1.79 3.98; H24 -2.22 2.83 2.63; C25 0.24 -2.01 4.14; H26 0.61 -2.55 3.25; H27 -0.59 -2.61 4.57; H28 1.06 -2.00 4.89; N29 -0.18 -0.67 3.80; C30 -0.64 0.07 4.95; H31 0.13 0.09 5.74; H32 -0.88 1.11 4.69; H33 -1.55 -0.38 5.41; Al(s) 1.70 -1.60 0.17; Al(s) 0.30 2.06 0.09; Cu(s) -0.45 -0.32 -0.25; Al(s) 3.80 1.01 0.29; Al(s) -2.40 1.09 0.25"}}, "notes": ["Whatever has over nine atoms other than H is in a wider cell than the rest. Each energy is taken against its own cell's clean slab.", "No barrier was sought between the gas and its adsorbed state."], "run_times": ["a search for a fragment's poses with the learned potential PET-MAD (171 atoms): 1,847 s on 16 vCPUs (AMD EPYC).", "a search for a step's saddles with the learned potential PET-MAD (171 atoms): 2,511 s on 16 vCPUs (AMD EPYC).", "rev-vdW-DF2 search for a saddle and its ends in our DFT code, with the learned potential PET-MAD choosing the steps (171 atoms): 2,329 s on 16 vCPUs (AMD EPYC).", "rev-vdW-DF2 relaxation of a slab in our DFT code (138 atoms): 83 s on 16 vCPUs (AMD EPYC).", "rev-vdW-DF2 single point on a slab in our DFT code, with a search for lower electronic states, 3 runs (138 to 171 atoms): 90 to 904 s each on 16 vCPUs (AMD EPYC).", "r²SCAN+rVV10 single point on a slab in our DFT code, with a search for lower electronic states, 2 runs (138 to 171 atoms): 339 to 559 s each on 16 vCPUs (AMD EPYC, Intel Xeon).", "optB88-vdW single point on a slab in our DFT code, with a search for lower electronic states, 2 runs (138 to 171 atoms): 152 to 380 s each on 16 vCPUs (AMD EPYC, Intel Xeon).", "RPBE single point on a slab in our DFT code, with a search for lower electronic states, 2 runs (138 to 171 atoms): 117 to 410 s each on 16 vCPUs (AMD EPYC, Intel Xeon).", "searches for saddles and their ends with a learned potential, and not DFT (171 atoms): 46 s on one shared H100.", "rev-vdW-DF2 force constants of an adsorbate by finite differences in our DFT code, 6 runs (171 atoms): 1,234 to 8,391 s each on 16 vCPUs (AMD EPYC, Intel Xeon)."]}